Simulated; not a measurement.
{"formula": "YO", "space_group": "P-3m1", "property": "spin–orbit splittings at the band edges", "method": {"name": "r²SCAN with spin–orbit coupling", "program": "dft", "known_error": "In our tests on 11 semiconductors with no atom heavier than tellurium, r²SCAN's split-off energies were typically 5% under the measured ones (in Carrier and Wei, arXiv:cond-mat/0403409), while its gaps are usually too narrow, and its spin splittings have had only one test against measurement (Sakano et al., arXiv:1205.3005)."}, "notes": ["The bands, and so the gap, were made self-consistent with spin–orbit coupling, with no atom moved.", "The crystal has an inversion, which with time reversal keeps every level twofold, so no band's spins are split.", "Coordinates of k are in the reciprocal axes of the conventional cell."], "caution": "The crystal's structure or ground state is in some doubt; see the notes after the results.", "values": {"r²SCAN_gap_without_the_coupling_eV": 0.83, "r²SCAN_gap_with_the_coupling_eV": 0.83, "valence_top_at": "near k = (0.44, 0, 0.44)", "conduction_bottom_at": "M", "valence_spin_splitting_meV": 0, "valence_spin_splitting_coefficient_α_eV_Å": 0, "conduction_spin_splitting_meV": 0, "conduction_spin_splitting_coefficient_α_eV_Å": 0}, "structure": {"cell": {"a": 3.72, "c": 6.246}, "sites": [["Y", "2d", "1/3", "2/3", 0.2323], ["O", "2d", "1/3", "2/3", 0.859]], "relaxed_in": "r²SCAN+rVV10", "starting_structure": "a calculated one from the Alexandria database"}, "ground_state": {"method": "r²SCAN+rVV10", "program": "dft", "energy_above_hull_meV_per_atom": 78, "magnetic_order": "none"}, "notes_on_the_results": {"notes": ["Without the coupling, neither edge is a threefold level that lies clear of the other bands, so no split-off energy is given.", "The remaining notes are on the crystal's structure and ground state.", "At its size, the gap in r²SCAN+rVV10 is typically 20 to 40% too narrow, by our tests, and can be under half the real one."]}, "run_times": {"this_property": ["r²SCAN single point, 2 runs (4 atoms): 3 s (144 k-points) and 5 s (600 k-points) on 4 vCPUs (AMD EPYC).", "r²SCAN single point with band energies, 3 runs (4 atoms, 375 k-points): from 4 s (bands at 54 k-points) to 6 s (bands at 207 k-points) on 4 vCPUs (AMD EPYC), summing to 14 s.", "r²SCAN+SOC single point with band energies (4 atoms, 243 k-points, with a search for the band edges over many further k-points): 4 s on 16 vCPUs (AMD EPYC).", "Together these used 2.5 vCPU-minutes."]}}